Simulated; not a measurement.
{"material": "A free film of polar orthorhombic (Pca2₁) Hf0.5Zr0.5O2 with (011) faces, 8 layers of cations thick, at its crystal's own lattice, with 1 × (Cl⁻ added on the polarisation's positive face and H⁺ added on its negative one) in the cell", "series": ["A free film of polar orthorhombic (Pca2₁) Hf0.5Zr0.5O2 with (011) faces, 8 layers of cations thick, at its crystal's own lattice. What changes is what cancels the polarisation's bound charge.", "A free film of a compound in the phase polar orthorhombic (Pca2₁) with (011) faces, 8 layers of cations thick, at its crystal's own lattice, with 1 × (Cl⁻ added on the polarisation's positive face and H⁺ added on its negative one) in the cell. What changes is the compound."], "method": "Plane-wave PAW DFT in VASP 6.6.1, with static nuclei and a 600 eV cutoff, on a neutral periodic film of Zr8Hf8O32HCl with 14 Å of vacuum and a dipole correction. It was cut from the crystal's r²SCAN+rVV10 structure (indexed on a cell of 5.248, 5.039 and 5.061 Å at 90.0°, 90.2° and 90.0°), with a face of 5.248 × 7.142 Å at 89.9°. Hf and Zr fill alternate planes, which cross the film. Energies are on a 2×1 k-mesh that is shifted off Γ. Levels are on a 2×2 one with Γ, which can miss a band's edge, and so are HSE06's energies, as differences from r²SCAN+rVV10's. One-shot HSE06 is HSE06's energy and levels on r²SCAN+rVV10's orbitals, without self-consistency. There is no vibrational energy, substrate or electrode. The learned potential PET-MAD, with an electrostatic term of ours, relaxed 984 arrangements of a face on 2 cuts of the crystal, with the inside held, and then 39 whole films. With its steps, r²SCAN+rVV10 relaxed 3 structures, and this is the lowest that keeps the phase. The others ended +0.10 and +0.14 eV from it. No larger cell was searched, and no other phase unless the film fell into it. Every atom was free, with no symmetry. The other functionals' values are single points on that structure and on its crystal's. By our own marks, a film keeps its phase if at most a twentieth of its middle layers' bonds break, as few are new, and as vectors they lie within 0.35 Å of the crystal's on average. A bond that moves by over 1.2 Å counts as broken.", "known_errors": ["We have no measured energy for this sort of ending.", "The crystals' ionisation energies in HSE06, one-shot or self-consistent, against 9 from photoemission on oxides and GaN: 7% off on average (our mark is 10%), and 3 are too large in size; the changes between them are 71% off (mark 50%), and 24 of 27 go the right way. This missed our marks.", "A search with twice the effort, from another seed, found a lower form, by over 0.02 J/m², in 3 of 34 films with an ending or moved ions that keep their phase. The largest gain was 0.09 J/m², or 8% of their mean surface energy.", "The records give the forms so found, but a film with no such start may have missed as much.", "With hydrogen on the faces, the levels depend on which of several nearly tied arrangements is lowest. In 33 of our first 94 watered films with several forms, those within 0.1 eV of each other differed by over 0.5 eV in the vacuum's step, and by up to 1.9 eV, or 30% of an ionisation energy.", "In PBEsol, Quantum ESPRESSO's energies for each area differ from VASP's by 1.1% on average, in 82 of our bare films.", "On average over the 306 of our bare Hf0.5Zr0.5O2 films that had both, one-shot HSE06 differs from self-consistent HSE06 by 0.2% in the energy for each area, +0.05 eV (+0.6%) in the ionisation energy and +0.13 eV (+2.4%) in the gap."], "doubts": ["Some of these results are doubtful; see the notes after them."], "thickness_at_the_crystal's_density_nm": 1.43, "r²SCAN+rVV10_phase": "Of the 81 bonds that its middle has as cut, it has broken 0, and it has made 1 new. As vectors they lie 0.10 Å from the crystal's. The coordination there is 6.7. So it keeps its phase.", "energies": {"about": "The film's energy over that of its crystal and the gases, for the area of its two faces, so it's their mean. The cell takes up 1 HCl, as free molecules at 0 K.", "surface_energy_J_per_m2": {"r²SCAN+rVV10": 1.305, "r²SCAN": 1.092, "PBEsol": 1.012, "LDA": 1.178, "one-shot HSE06": 0.995, "HSE06": 0.992, "spread_as_percent_of_the_main_value": 24}, "the_compound's_usual_phase": "monoclinic (P2₁/c)", "the_film's_energy_over_that_phase's_crystal_and_the_gases_meV_per_cation": {"r²SCAN+rVV10": 420.3, "r²SCAN": 374.0, "PBEsol": 351.2, "LDA": 387.7, "one-shot HSE06": 356.9, "HSE06": 356.5}, "its_own_crystal's_part_of_that_meV_per_cation": {"r²SCAN+rVV10": 38.7, "r²SCAN": 54.6, "PBEsol": 55.2, "LDA": 43.3, "one-shot HSE06": 66.1, "HSE06": 66.5}, "energy_of_the_change_from_the_bare_film_eV": {"for": "each pair of charges", "r²SCAN+rVV10": -3.414, "r²SCAN": -3.207, "PBEsol": -2.995, "LDA": -3.277, "one-shot HSE06": -2.999, "HSE06": -2.992, "methods_agree_on_the_sign": "yes"}}, "r²SCAN+rVV10_stress": {"about": "The film's stress beyond its crystal's, as the mean of its two faces. It's positive where a face would shrink, and x is along the cell's first axis.", "surface_stress_N_per_m": {"xx": -0.11, "yy": 3.67, "xy": 0.03}}, "r²SCAN+rVV10_polarisation": {"the_crystal's_bound_charge_by_formal_charges": "0.91 e on each face of the cell (39 μC/cm²), positive on the bottom", "opposite_charge_of_the_moved_ions_e": 1, "cations'_mean_shift_against_the_anions_along_x_y_and_the_normal_A": {"in_the_crystal": [0.016, 0.204, -0.203], "in_the_film's_middle": [0.02, 0.213, -0.213]}, "about_that_shift": "The film's is the crystal's, plus the mean change in each middle cation's offset from the centre of the 8 anions that are its nearest in the unstrained crystal.", "that_shift_in_the_middle_along_the_crystal's_as_percent_of_it": 105}, "levels_eV": {"the_top's_vacuum_over_the_bottom's": {"r²SCAN+rVV10": -2.65, "r²SCAN": -2.67, "PBEsol": -2.49, "LDA": -2.42, "HSE06": -2.82}, "about_the_edges": "Against the vacuum beside each face. The film's own edges are its last filled and first empty levels, wherever in the film they lie. The crystal's edges are those of the bulk, placed by the mean potential at the middle layers' cations, so they leave out surface states and confinement.", "the_film's_own_edges": {"r²SCAN+rVV10": {"top": {"ionisation_energy": 5.75, "electron_affinity": 1.81}, "bottom": {"ionisation_energy": 8.4, "electron_affinity": 4.46}, "gap": 3.94}, "one-shot HSE06": {"top": {"ionisation_energy": 6.44, "electron_affinity": 1.37}, "bottom": {"ionisation_energy": 9.09, "electron_affinity": 4.03}, "gap": 5.07}, "HSE06": {"top": {"ionisation_energy": 6.24, "electron_affinity": 1.42}, "bottom": {"ionisation_energy": 9.06, "electron_affinity": 4.25}, "gap": 4.82}}, "the_crystal's_edges": {"r²SCAN+rVV10": {"top": {"ionisation_energy": 6.14, "electron_affinity": 1.57}, "bottom": {"ionisation_energy": 8.8, "electron_affinity": 4.22}, "gap": 4.58}, "one-shot HSE06": {"top": {"ionisation_energy": 6.9, "electron_affinity": 1.1}, "bottom": {"ionisation_energy": 9.55, "electron_affinity": 3.75}, "gap": 5.79}, "HSE06": {"top": {"ionisation_energy": 6.79, "electron_affinity": 1.08}, "bottom": {"ionisation_energy": 9.62, "electron_affinity": 3.91}, "gap": 5.71}}, "change_in_the_crystal's_ionisation_energy_from_the_bare_film_as_the_faces'_mean": {"r²SCAN+rVV10": 1.22, "one-shot HSE06": 1.22, "HSE06": 1.27, "methods_agree_on_the_sign": "yes"}}, "r²SCAN+rVV10_structure": {"about": "Coordinations are Hoppe's effective ones, with their weighted bond lengths. An anion's charge is Bader's, with its hydrogens'. A face's anions are those down to 1.2 Å under its outer layer of cations.", "space_group_within_0.05_A": "P1", "its_cut_leaves_two_like_faces": false, "the_crystal": {"coordination": 6.8, "bond_A": 2.139, "bader_charge_e": 2.67, "anions": ["4 O on 3 cations at 2.11 Å, -1.33 e", "4 O on 4 cations at 2.18 Å, -1.34 e"]}, "layers_of_cations_from_the_top": {"coordination": [5.3, 6.8, 6.7, 6.7, 6.7, 6.8, 6.5, 5.5], "bond_A": [2.087, 2.146, 2.137, 2.138, 2.14, 2.143, 2.134, 2.129], "bader_charge_e": [2.62, 2.68, 2.67, 2.67, 2.67, 2.66, 2.65, 2.6]}, "spacings_between_them_A": [1.61, 1.876, 1.736, 1.838, 1.723, 1.971, 1.398], "their_changes_from_the_crystal's_percent": [-9.4, 4.5, -2.3, 2.5, -3.0, 9.8, -21.3], "each_face's_anions_and_any_foreign_ones_inside": {"top": ["1 O on 2 cations at 2.06 Å, -1.31 e", "3 O on 3 cations at 2.12 Å, -1.31 e", "1 OH on 2 cations at 2.21 Å, -0.72 e"], "bottom": ["1 Cl on 1 cation at 2.36 Å, -0.64 e", "1 O on 2 cations at 1.98 Å, -1.25 e", "3 O on 3 cations at 2.10 Å, -1.29 e"]}, "cell_A": [[5.248, 0.0, 0.0], [0.018, 7.142, 0.0], [0.0, 0.0, 29.5]], "fractional_positions": {"H": "0.0027 0.9024 0.7619", "O": "0.3829 0.9716 0.7595; 0.2604 0.5017 0.7436; 0.8609 0.8833 0.7413; 0.7274 0.4596 0.7343; 0.1152 0.2152 0.6983; 0.2196 0.7530 0.6823; 0.6186 0.1435 0.6800; 0.7171 0.7190 0.6723; 0.3453 0.4648 0.6390; 0.8484 0.4003 0.6236; 0.2544 0.0073 0.6213; 0.7533 0.9673 0.6105; 0.1135 0.7210 0.5782; 0.2236 0.2574 0.5609; 0.6162 0.6455 0.5600; 0.7251 0.2198 0.5517; 0.3596 0.9646 0.5191; 0.2624 0.5124 0.4999; 0.8584 0.8992 0.4998; 0.7564 0.4723 0.4912; 0.1171 0.2210 0.4597; 0.6078 0.1373 0.4389; 0.2347 0.7640 0.4386; 0.7341 0.7196 0.4289; 0.8450 0.3796 0.3886; 0.3092 0.4718 0.3873; 0.2459 0.0250 0.3769; 0.7485 0.9750 0.3654; 0.1555 0.7426 0.3279; 0.6647 0.6169 0.3270; 0.2506 0.2554 0.3128; 0.7641 0.2426 0.3101", "Zr": "0.4443 0.2353 0.7348; 0.9563 0.9753 0.6723; 0.4528 0.7404 0.6169; 0.9578 0.4796 0.5554; 0.4625 0.2422 0.4965; 0.9567 0.9905 0.4303; 0.4639 0.7523 0.3723; 0.9972 0.4775 0.3287", "Hf": "0.5060 0.7197 0.7317; 0.0061 0.4945 0.6850; 0.5187 0.2326 0.6133; 0.0217 0.9987 0.5571; 0.5274 0.7344 0.4914; 0.0277 0.5072 0.4408; 0.5223 0.2358 0.3652; 0.0196 0.0258 0.3140", "Cl": "0.9819 0.9279 0.2381"}}, "notes_on_the_results": {"doubts": ["The bare film that its change counts from is only metastable, 0.35 J/m² over one that has left the phase, in r²SCAN+rVV10."]}, "run_times": ["a crystal's r²SCAN+rVV10 relaxation in VASP, with steps from PET-MAD, 2 runs (12 atoms): 255 to 281 s each on 16 vCPUs (AMD EPYC, Intel Xeon).", "a search of the faces with the learned potential PET-MAD, 6 runs (48 to 50 atoms): 203 to 866 s each on 16 vCPUs (AMD EPYC, Intel Xeon).", "a film's r²SCAN+rVV10 relaxation in VASP, with steps from PET-MAD, 9 runs (48 to 50 atoms): 411 to 2,193 s each on 16 vCPUs (AMD EPYC, Intel Xeon).", "relaxations with the learned potential PET-MAD, 2 runs (48 to 50 atoms): 28 to 83 s each on 8 vCPUs (AMD EPYC, Intel Xeon).", "a film's single points in VASP, in r²SCAN+rVV10, r²SCAN, PBEsol and the LDA, with Bader's charges by critic2, 2 runs (48 to 50 atoms): 595 to 956 s each on 16 vCPUs (AMD EPYC, Intel Xeon).", "a film's one-shot HSE06 single point in VASP, after one in r²SCAN+rVV10, 2 runs (48 to 50 atoms): 777 to 780 s each on 16 vCPUs (AMD EPYC, Intel Xeon).", "a film's HSE06 single point in VASP, after one in r²SCAN+rVV10, 2 runs (48 to 50 atoms): 4,811 to 6,170 s each on 32 vCPUs (AMD EPYC).", "a crystal's single points in VASP, in r²SCAN+rVV10, r²SCAN, PBEsol and the LDA, with Bader's charges by critic2 (12 atoms): 135 s on 8 vCPUs (AMD EPYC).", "a crystal's one-shot HSE06 single point in VASP, after one in r²SCAN+rVV10, 3 runs (12 atoms): 174 to 210 s each on 8 vCPUs (AMD EPYC).", "a crystal's HSE06 single point in VASP, after one in r²SCAN+rVV10, 3 runs (12 atoms): 929 to 1,441 s each on 32 vCPUs (AMD EPYC).", "a crystal's single points in VASP, in r²SCAN+rVV10, r²SCAN, PBEsol and the LDA, with Bader's charges by critic2, 2 runs (12 atoms): 169 to 322 s each on 16 vCPUs (AMD EPYC).", "a molecule's r²SCAN+rVV10 relaxation in VASP, and its single points in the other functionals (2 atoms): 239 s on 16 vCPUs (AMD EPYC)."]}